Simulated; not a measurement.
{"formula": "K2CdPb", "space_group": "Cmcm", "property": "dielectric response", "method": {"name": "r²SCAN perturbation theory, at 0 K", "program": "dft", "known_error": "In our tests against measurements, in r²SCAN, electronic permittivities of main-group and closed-shell compounds were typically 4% too high (65 crystals), and static ones under 20 were 4% off (85, mostly measured at room temperature)."}, "notes": ["The indices and the reflectance, at normal incidence, hold well below the gap and above the vibrations, and the polarisability is by Clausius and Mossotti's relation. A single permittivity is a mean over directions, and the single index and the reflectance follow from the mean electronic permittivity. The principal indices are listed lowest first, and the birefringence is their spread.", "Tensors have x along a and y in the plane of a and b, and a Born tensor is that of the atom at its site's listed position, with a row for each direction of the field.", "The listed frequencies are harmonic, at Γ and transverse, with each degenerate set given once. Stability away from Γ wasn't calculated.", "The remaining notes are on the crystal's structure and ground state.", "A measured crystal that otherwise matches it is reported with a distortion to a lower symmetry, which the calculated one lacks.", "The crystal's relaxation began in space group Ama2 with 8 atoms in the primitive cell, and ended within 0.03 Å of the higher symmetry of space group Cmcm.", "The ground state's two gaps alone don't show whether spin–orbit coupling has inverted the bands.", "Without spin–orbit coupling, the gap in r²SCAN of a compound of Pb, Bi or Po can be far wider than the real one, as it is in PbTe and Bi₂Te₃."], "caution": "Some of these results are doubtful; see the notes after them.", "structure": {"cell": {"a": 11.027, "b": 8.646, "c": 6.504}, "sites": [["K", "8g", 0.1736, 0.354, 0.25], ["Cd", "4a", 0, 0, 0], ["Pb", "4c", 0, 0.7285, 0.25]], "relaxed_in": "r²SCAN", "starting_structure": "a measured one from the Crystallography Open Database"}, "values": {"static_permittivity": 18.3, "electronic_permittivity": 13.2, "ionic_permittivity": 5.1, "refractive_index": 3.64, "principal_refractive_indices": [3.274, 3.728, 3.885], "birefringence": 0.611, "reflectance_below_the_gap": 0.323, "electronic_polarisability_Å3_per_formula_unit": 29.7, "static_permittivity_tensor": [[13.6, 0, 0], [0, 20.8, 0], [0, 0, 20.6]], "electronic_permittivity_tensor": [[10.7, 0, 0], [0, 13.9, 0], [0, 0, 15.1]], "born_charges_e": [{"site": "K", "mean": 1.05, "tensor": [[1.04, 0.07, 0], [0.35, 1.16, 0], [0, 0, 0.95]]}, {"site": "Cd", "mean": 0.28, "tensor": [[-0.69, 0, 0], [0, 0.5, -0.97], [0, -2.86, 1.03]]}, {"site": "Pb", "mean": -2.38, "tensor": [[-1.39, 0, 0], [0, -2.82, 0], [0, 0, -2.93]]}], "infrared_active_frequencies_cm-1": [48, 48, 63, 67, 74, 87, 96, 103, 130, 163], "permittivity_that_each_adds": [0.06, 0.0, 1.49, 0.98, 0.66, 0.95, 0.01, 0.05, 0.79, 0.11], "other_optical_frequencies_cm-1": [39, 46, 65, 66, 76, 83, 85, 86, 96, 115, 119], "highest_polar_longitudinal_frequency_cm-1": 166}, "ground_state": {"method": "r²SCAN", "program": "dft", "energy_above_hull_meV_per_atom": 0, "magnetic_order": "none"}, "notes_on_the_results": {"notes": ["The k-mesh may be coarse for the vibrations. It wasn't refined further, since a small error in their forces would change the static permittivity by under 4%.", "The least direct gap is only 0.34 eV in r²SCAN, whose gaps are usually too narrow, and spin–orbit coupling is left out, so the electronic permittivity and the figures that follow from it may be far off.", "Of the 5.10 that the ions add to the mean permittivity, 1.49 comes from the vibration at 63 cm⁻¹ (kinetic energy 47% K, 30% Cd and 23% Pb), 0.98 from that at 67 cm⁻¹ (79% K and 12% Cd) and 0.95 from that at 87 cm⁻¹ (81% K and 13% Pb). The polar vibrations' mean frequency, weighted by what each adds and taken over inverse squares, is 75 cm⁻¹.", "The lowest optical vibration's kinetic energy is 92% Pb, and the highest one's 73% Cd and 25% Pb.", "Spin–orbit coupling may invert the bands, and these values, which leave it out, could then be far off.", "The structure's symmetry forbids piezoelectricity."]}, "run_times": {"this_property": ["r²SCAN DFPT Γ-point phonons, permittivity and Born charges with their ground state (8 atoms, 144 k-points, 936-point k-mesh for the density and further k-points of its own for the field's response): 1.9 min on 16 vCPUs (AMD EPYC)."]}}